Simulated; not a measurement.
{"formula": "Ca3AuGa3", "space_group": "C2/m", "property": "plasma frequency and Fermi velocity", "method": {"name": "r²SCAN", "program": "The DFT code and BoltzTraP2 26.3.1", "known_error": "In our tests on 28 metals, its plasma frequencies missed the measured ones by 13% in the median and were mostly too high, most of all in the magnets Fe and FeSn, at 1.7 and 2.6 times the measured."}, "notes": ["BoltzTraP2 interpolated the bands from 1256 irreducible k-points. The sums over the Fermi surface are at 300 K, without spin–orbit coupling. The plasma frequency is Drude's, unscreened. All electrons are taken to have one mean free path λ, which isn't calculated. Correlations that make electrons heavier are left out."], "structure": {"cell": {"a": 10.873, "b": 4.506, "c": 14.684, "beta": 110.17}, "sites": [["Ca", "4i", 0.035, 0, 0.3828], ["Ca", "4i", 0.1074, 0, 0.9241], ["Ca", "4i", 0.2467, 0, 0.2303], ["Au", "4i", 0.2513, 0, 0.6075], ["Ga", "4i", 0.3646, 0, 0.4599], ["Ga", "4i", 0.3998, 0, 0.9227], ["Ga", "4i", 0.4586, 0, 0.7685]], "relaxed_in": "r²SCAN", "starting_structure": "a calculated one from the Alexandria database"}, "values": {"plasma_frequency_eV": 3.11, "rms_fermi_velocity_1e5_m_per_s": 3.61, "resistivity_times_mean_free_path_1e-16_ohm_m2": 19.9, "lowest_plasma_frequency_eV": 2.43, "highest_plasma_frequency_eV": 3.94, "resistivity_times_mean_free_path_along_best_axis_1e-16_ohm_m2": 13.4, "resistivity_times_mean_free_path_along_worst_axis_1e-16_ohm_m2": 30.5}, "ground_state": {"method": "r²SCAN", "program": "dft", "energy_above_hull_meV_per_atom": 38, "magnetic_order": "none"}, "notes_on_the_results": {"notes": ["The plasma frequency is 3.94 eV along b, 2.77 at 10° from the normal to the ab plane and 2.43 at 10° from a, with a root mean square of 3.11. On their own k-mesh, these sums have 0.69 states per eV and atom at the Fermi level.", "The resistivity times λ is 13.4 × 10⁻¹⁶ Ω m² along b, 23.0 at 6° from the normal to the ab plane and 30.5 at 6° from a, with a harmonic mean of 19.9."]}, "run_times": {"this_property": ["r²SCAN single point with band energies, 7 runs (14 atoms, 144 k-points): from 18 s (bands at 69 k-points) to 1.7 min (bands at 320 k-points) on 16 vCPUs, summing to 6.4 min.", "BoltzTraP2, band interpolation and Boltzmann transport, 4 runs (14 atoms, 10 bands): from 2 s (69 irreducible k-points) to 8 s (1,256 irreducible k-points) on 4 vCPUs (AMD EPYC), summing to 17 s.", "Together these used 1.7 vCPU-hours."]}}